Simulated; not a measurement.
{"formula": "In2Cr3O8", "space_group": "C2/m", "property": "surface energy and work function", "of": {"face": "(1 1 0)", "termination": "O, with O at 0.30 Å and In at 0.62 Å beneath it as cut"}, "method": {"name": "r²SCAN on a slab", "program": "dft", "known_error": "In our r²SCAN tests on four faces of Fe and Ni, work functions were 0.25 to 1.0 eV too low, and Fe's mean surface energy matched measurement; other magnets' are untested."}, "notes": ["The slab was started in the crystal's magnetic order, and no other was tried at the face.", "The surface stress is rough: in our test on one face of a metal, it went from 0.8 to 1.9 N/m with the mesh and the thickness.", "The moments are sizes, for each element's outermost atoms, however deep those lie. Each is within a sphere whose radius is about 0.4 of its atom's shortest bond, so a change in that bond at the face changes the value by that alone.", "The cut breaks 7.0 Cr–O (1.90 Å) and 7.0 In–O (2.14 Å) bonds per nm², for the two new faces together.", "The slab's atoms weren't shaken in DFT, so any distortion that orders the orbitals at the face may have been missed. In our tests with a U on six faces whose ions have a choice of orbitals, shaking lowered two surface energies, by 12 and 23%.", "The slab is bare and stoichiometric. A learned potential (PET-OMat) chose its cut and starting positions, from which r²SCAN relaxed it, with its middle held. A reconstruction may have been missed, and no other thickness was tried.", "The remaining notes are on the crystal's structure and ground state.", "Without a U, r²SCAN can turn an insulating oxide or halide with moments into a metal.", "r²SCAN can give a metal moments that are too large, or that the real one lacks, and can choose the wrong order."], "caution": "Some of these results are doubtful; see the notes after them.", "values": {"surface_energy_J_per_m2": 1.25, "work_function_eV": 4.85, "tensile_surface_stress_averaged_over_directions_N_per_m": 1.4, "outer_atoms_move_out_from_slab_middle_A": {"O": 0.05}, "moment_within_spheres_of_topmost_atoms_μB": {"Cr": 1.53}, "their_moment_within_spheres_in_the_crystal_μB": {"Cr": 2.08}}, "structure": {"cell": {"a": 10.593, "b": 5.884, "c": 4.932, "beta": 109.98}, "sites": [["In", "4i", 0.2769, 0, 0.8377], ["Cr", "2a", 0, 0, 0], ["Cr", "4h", 0, 0.2578, 0.5], ["O", "4i", 0.1048, 0, 0.417], ["O", "4i", 0.3987, 0, 0.5756], ["O", "8j", 0.1161, 0.2244, 0.9006]], "relaxed_in": "r²SCAN", "starting_structure": "a calculated one from the Alexandria database", "slab": {"atoms": 78, "thickness_A": 15.2, "surface_cell": {"a": 4.93, "b": 11.64, "gamma": 83.5}}}, "ground_state": {"method": "r²SCAN", "program": "dft", "energy_above_hull_meV_per_atom": 21, "magnetic_order": "antiferromagnetic", "kind_of_order_is_decided_in_this_method": false}, "notes_on_the_results": {"notes": ["In r²SCAN+U (U = 1 eV on Cr) the crystal is a metal. Here it's relaxed and cut without the U, which our slabs keep only for closed shells, or for magnets with a clear gap. The slab's d or f electrons may still have settled in other orbitals than the crystal's, which isn't checked directly.", "The remaining notes are on the crystal's structure and ground state.", "The magnetic order is undecided, since the lowest states are too close to rank with confidence."]}, "run_times": {"this_property": ["The learned potential PET-OMat, first guess at the structure, which DFT may not use (26 atoms): 11 s on 4 vCPUs (AMD EPYC).", "The learned potential PET-OMat, screening and relaxations of candidate slabs, 5 runs: from 80 s (at most 96 atoms, 1 face) to 12 min (at most 156 atoms, 7 faces) on 16 vCPUs (AMD EPYC), summing to 21 min.", "r²SCAN relaxation in a fixed cell, 3 runs (spin-polarised, cell with vacuum, 6 steps): from 5.3 min (52 atoms, 56 k-points) to 7.8 min (78 atoms, 32 k-points) on 16 vCPUs (Intel Xeon), summing to 21 min.", "r²SCAN single point, 6 runs (spin-polarised): from 49 s (26 atoms, 770 k-points) to 14 min (78 atoms, 60 k-points, cell with vacuum) on 16 vCPUs, summing to 39 min.", "Together these used 22 vCPU-hours.", "These runs were for 3 cuts of its faces together."]}}